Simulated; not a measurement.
{"formula": "LiTlCuF6", "space_group": "C2/c", "property": "relaxed structure and formation energy", "method": {"name": "r²SCAN+U (U = 3 eV on Cu)", "program": "our DFT code", "known_error": "On oxides, oxysalts and halides of mono- and divalent Cu in our tests, each left out of the fit of its elements' energies, it missed measured formation enthalpies by 0.02 eV per atom on average. Its competing phases and elements may have used any of our builds. Put on one zero, their energies agreed within 0.13 meV per atom in nine of ten, but about one magnetic run in fifty ended in another state."}, "notes": ["A learned potential took the relaxation's first steps, and DFT finished it. No distortion of lower symmetry was looked for, except any that an order of spins or orbitals brings, so the crystal may be unstable against one.", "The values with spin–orbit coupling rest on a further run, with no atom moved and the spins started along c. All the others leave it out. In our tests on six compounds, our DFT code and VASP differed by 0.01 eV per atom on average in the coupling's effect on the formation energy.", "The hull is built from a list of measured and predicted phases of these elements, in the same method. Most of those were relaxed by a learned potential and then loosely by DFT, which in a few left the potential's cell as it was.", "The energies of the metals with a U, and of O₂, F₂ and Cl₂, each have a shift that is fitted to measured formation enthalpies.", "A label such as F1 counts that element's sites, in the structure's order.", "The formation energy is relative to bcc Li, hcp Tl, Cu's fitted energy and F₂'s fitted energy.", "Our list of phases has no other structure of this formula, so none was compared.", "In our tests on five chlorides and bromides, the gap in r²SCAN with a U was up to 1.5 eV too narrow. We have tested no fluoride, whose gap may be several eV too narrow.", "r²SCAN+U can choose the wrong magnetic order, or give one to a crystal that really has none.", "Where Cu is beyond divalent, the gap and the moments can be false: r²SCAN with a U gave both to LaCuO₃, whose films are paramagnetic metals (Wang et al., arXiv:2504.07369, 2025).", "With a U, an order of the d orbitals can distort a crystal far more than it really does."], "caution": "Some of these results are doubtful; see the notes after them.", "values": {"formation_energy_eV_per_atom": -2.236, "energy_above_hull_meV_per_atom": 18, "band_gap_eV": 2.22, "gap_is_direct": true, "least_direct_gap_eV": 2.22, "density_g_per_cm3": 5.97, "volume_Å3_per_atom": 12.02, "magnetic_order": "antiferromagnetic", "kind_of_order_is_decided_in_this_method": false, "net_moment_μB_per_formula_unit": 0.0, "formation_energy_with_spin_orbit_eV_per_atom": -2.221, "band_gap_with_spin_orbit_eV": 2.23, "dimensions_of_bonding": 3, "is_polar": false, "nearest_neighbours_Å": {"Cu–F": 1.89, "Li–F": 1.96, "Tl–F": 2.15}, "neighbours": {"Li": "6 F (2 at 1.96, 2 at 2.00 and 2 at 2.05 Å) [LiF₆ octahedron, angles 84 to 93°]", "Tl": "6 F (2 at 2.15, 2 at 2.16 and 2 at 2.25 Å) [TlF₆ octahedron]", "Cu": "6 F (2 at 1.89 and 4 at 2.07 Å) [CuF₆ octahedron, angles 84 to 93°]", "F1": "1 Li at 2.00 Å, 1 Cu at 2.07 Å and 1 Tl at 2.16 Å", "F2": "1 Li at 1.96 Å, 1 Cu at 2.07 Å and 1 Tl at 2.15 Å", "F3": "1 Cu at 1.89 Å, 1 Li at 2.05 Å and 1 Tl at 2.25 Å"}, "shortest_distances_of_other_pairs_Å": {"Li–Cu": 2.95, "Li–Tl": 3.72, "Tl–Cu": 3.74}, "lowest_mixture_of_other_formulas": [{"formula": "LiTlF4", "space_group": "I4_1/a", "share_of_atoms": 0.667, "formation_energy_eV_per_atom": -2.443, "structure_is_from": "OQMD"}, {"formula": "CuF2", "space_group": "P2_1/c", "share_of_atoms": 0.333, "formation_energy_eV_per_atom": -1.878, "structure_is_from": "the Materials Project"}], "energy_above_that_mixture_meV_per_atom": 18}, "structure": {"cell": {"a": 5.022, "b": 9.06, "c": 9.512, "beta": 91.33}, "sites": [["Li", "4e", 0, 0.3383, 0.25], ["Tl", "4a", 0, 0, 0], ["Cu", "4e", 0, 0.668, 0.25], ["F", "8f", 0.1576, 0.4976, 0.1332], ["F", "8f", 0.1768, 0.17, 0.63], ["F", "8f", 0.1832, 0.1751, 0.1388]], "relaxed_in": "r²SCAN+U (U = 3 eV on Cu)", "before_relaxation": {"source": "a calculated one from the Alexandria database", "space_group": "P-31c", "cell": {"a": 5.206, "c": 9.683}, "sites": [["Li", "2c", "1/3", "2/3", 0.25], ["Tl", "2b", 0, 0, 0], ["Cu", "2d", "2/3", "1/3", 0.25], ["F", "12i", 0.0041, 0.3487, 0.6347]]}}, "notes_on_the_results": {"notes": ["The lowest orders that were compared lie within 1 meV per magnetic atom of each other, so in this method the crystal would order only below about 10 K, if at all, unless other pairs of spins couple more strongly.", "The crystal's relaxation began in space group P-31c with 18 atoms in the primitive cell, and didn't keep that symmetry.", "Through its 6 F, Li shares edges with 3 Cu, and corners with 6 Tl. Through its 6 F, Tl shares corners with 6 Li and 6 Cu. Through its 6 F, Cu shares edges with 3 Li, and corners with 6 Tl.", "The magnetic order is undecided, since the lowest states are too close to rank with confidence.", "The gap depends on the order: in r²SCAN+U and on the same k-points, another state, with a net moment of 1.0 μB per formula unit, has a gap that is 0.11 eV narrower.", "Occupations of the d shells' natural orbitals, out of 1 for each spin, with U = 3 eV on Cu: Cu, majority 1.00 × 3, 0.99 × 2 and minority 1.00 × 3, 0.99, 0.19.", "The electrons with a U may settle in several states, and this is the lowest that a search found in this cell. The orbitals with a U have less symmetry than the starting structure, and the atoms were free to follow.", "The band gap is direct, at Γ."]}, "run_times": {"relaxation_and_ground_state": ["The learned potential PET-MAD, first guess at the structure, which DFT may not use (18 atoms): 13 s on 4 vCPUs (Intel Xeon).", "Our DFT code, r²SCAN+U single point (18 atoms, 48 k-points, spin-polarised): 34 s on 4 vCPUs (Intel Xeon).", "Our DFT code, r²SCAN+U search for the lowest filling of the orbitals, 3 runs (18 atoms, spin-polarised, light settings): from 15 s (12 k-points) to 2.5 min (18 k-points) on 4 vCPUs (Intel Xeon), summing to 4.9 min.", "Our DFT code, r²SCAN+U single point, 13 runs (18 atoms): from 9 s (48 k-points, light settings) to 44 s (48 k-points, spin-polarised) on 4 vCPUs (Intel Xeon), summing to 4.8 min.", "Our DFT code, r²SCAN+U single point, 9 runs (spin-polarised, light settings): from 10 s (36 atoms, 24 k-points) to 23 s (36 atoms, 40 k-points) on 16 vCPUs (Intel Xeon), summing to 2.3 min.", "Our DFT code, r²SCAN+U relaxation, 5 runs (18 atoms, spin-polarised): from 18 s (160 k-points, 2 steps) to 39 s (48 k-points, 7 steps) on 16 vCPUs (Intel Xeon), summing to 2.2 min.", "Our DFT code, r²SCAN+U single point with band energies, 2 runs (18 atoms, 160 k-points, spin-polarised): 21 s (bands at 5 k-points) and 48 s (bands at 78 k-points) on 16 vCPUs (Intel Xeon).", "Our DFT code, r²SCAN+U single point with band energies (18 atoms, 30 k-points, bands at 10 k-points, spin-polarised): 30 s on 4 vCPUs (Intel Xeon).", "Our DFT code, r²SCAN+U+SOC single point with band energies (18 atoms, 30 k-points, bands at 10 k-points): 39 s on 16 vCPUs (Intel Xeon).", "Together these used 2.4 vCPU-hours."]}}